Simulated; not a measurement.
{"formula": "EuRhO3", "space_group": "Pnma", "property": "effective masses", "method": {"name": "r²SCAN without spin–orbit coupling or phonons, as the bare bands' conductivity masses, averaged over each edge's carriers at 300 K", "program": "The DFT code and BoltzTraP2 26.3.1", "known_error": "Our tests don't cover masses that fail their checks, or that are from a gap under 0.1 eV."}, "notes": ["Carrier masses, by BoltzTraP2 on the DFT code's bands in r²SCAN without spin–orbit coupling, whose gap is 0.08 eV. They are averaged over the carriers in all of a band edge's valleys at 300 K, with one relaxation time. Below, k is in the reciprocal axes of the conventional cell. The figures in these notes are only a guide, and aren't given as values.", "The remaining notes are on the crystal's structure and ground state.", "r²SCAN puts Eu's filled 4f levels too high, which narrows the gap of a compound of divalent Eu or closes it, and its volume can be 5% too small. It also binds trivalent Eu too weakly, by about 0.6 eV for each Eu atom beyond its usual error, in our test against measurement.", "Beside the open 4f shell of trivalent Ce, Eu or Yb, the gap in r²SCAN usually opens at the 4f levels, and was 4 to 8 times too narrow in our tests on five oxides.", "r²SCAN can choose the wrong magnetic order, or give one to a crystal that really has none."], "caution": "Some of these results are doubtful; see the notes after them.", "values": {"electron_mass_mₑ": null, "hole_mass_mₑ": null}, "structure": {"cell": {"a": 5.745, "b": 7.695, "c": 5.363}, "sites": [["Eu", "4c", 0.0771, 0.25, 0.4754], ["Rh", "4a", 0, 0, 0], ["O", "4c", 0.4645, 0.25, 0.6126], ["O", "8d", 0.1954, 0.5546, 0.6869]], "relaxed_in": "r²SCAN", "starting_structure": "a measured one from the Crystallography Open Database"}, "ground_state": {"method": "r²SCAN", "program": "dft", "energy_above_hull_meV_per_atom": 0, "magnetic_order": "ferromagnetic", "kind_of_order_is_decided_in_this_method": false}, "notes_on_the_results": {"notes": ["Electrons, whose edge lies at a point near k = (0.32, 0.5, 0.41): 24.7 mₑ along b, 28.8 along a and 41.7 along c, with a harmonic mean of 30.3. Their density-of-states mass, that of one band with both spins which would hold as many carriers as all their valleys do, is 27.3 mₑ. Two bands of one spin meet at the edge, to within 5 meV. The other spin's edge lies about 0.91 eV higher.", "Holes, whose edge lies at Γ: 3.74 mₑ along b, 4.76 along a and 5.40 along c, with a harmonic mean of 4.53. Their density-of-states mass, that of one band with both spins which would hold as many carriers as all their valleys do, is 3.28 mₑ. At the edge's own wavevector, the next band of its spin lies 0.18 eV lower. Among the states within 0.1 eV of the edge, that vertical distance falls to zero. The other spin's edge lies about 0.13 eV lower.", "With a gap under 0.1 eV the masses are unsure, since a slight error in the levels could close it, or change a light mass greatly.", "The remaining notes are on the crystal's structure and ground state.", "Learned potentials relaxed some other structures of this formula and put them higher, and DFT didn't calculate them, so one may still be lower.", "Its Eu has a moment of about 6 μB, which marks it as trivalent, or nearly so. The real trivalent ion has no moment in its ground state, since its orbital moment, which is left out here, cancels its spin. r²SCAN also puts its one empty majority-spin 4f level at or just above the Fermi level, which closes any real gap or makes it far too narrow.", "The magnetic order is undecided, since an order that lay near or below parallel spins in rougher runs has no final run on this structure.", "A distortion to a lower symmetry shifts atoms by up to 0.04 Å, which is averaged out in the structure that is given."]}, "run_times": {"this_property": ["r²SCAN single point with band energies, 6 runs (20 atoms, 392 k-points, spin-polarised): from 52 s (bands at 164 k-points) to 2.7 min (bands at 320 k-points) on 16 vCPUs (AMD EPYC), summing to 10 min.", "BoltzTraP2, band interpolation and Boltzmann transport (20 atoms, 14 bands, 464 irreducible k-points): 9 s on 4 vCPUs (AMD EPYC).", "Together these used 2.7 vCPU-hours."]}}